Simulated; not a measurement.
{"formula": "La2OSeF2", "space_group": "R-3m", "property": "point defect", "of": {"defect": "Zr on La's site", "site": ["La", "6c", 0, 0, 0.1332]}, "method": {"name": "HSE06 supercell at one k-point, with the atoms held where r²SCAN left them after a search in PBEsol, and corrected for its size", "program": "VASP 6.6.1, with our DFT code for the band gap and the permittivities, and pydefect 0.10.1 for the correction", "known_error": "Twenty donors' levels were 0.13 eV from measured ones on average, but the eight deeper than 0.1 eV were 0.3 off and the worst 1.2."}, "notes": ["Where Zr has a partly filled d or f shell, its levels are less sure, since its structures and spins come from semilocal functionals, and a hybrid too can misplace such a shell. Much of the conduction-band bottom lies on La, whose 4f levels r²SCAN misplaces, so the defect's levels are less sure than usual.", "Only the nearest neighbours are listed, so longer bonds may be left out.", "The remaining notes are on the crystal's structure and ground state.", "The gap in r²SCAN is typically 20 to 30% too narrow, by our tests."], "caution": "Some of these results are doubtful; see the notes after them.", "values": {"host_band_gap_eV": 3.76, "stable_charges": null, "transition_levels": [{"charges": "+1/-1", "above_valence_band_eV": null, "below_conduction_band_eV": null}]}, "structure": {"cell": {"a": 4.154, "c": 44.643}, "sites": [["La", "6c", 0, 0, 0.1332], ["La", "6c", 0, 0, 0.2934], ["O", "6c", 0, 0, 0.1862], ["Se", "6c", 0, 0, 0.4207], ["F", "6c", 0, 0, 0.0358], ["F", "6c", 0, 0, 0.348]], "relaxed_in": "r²SCAN", "starting_structure": "a calculated one from the Open Quantum Materials Database"}, "ground_state": {"method": "r²SCAN", "program": "our DFT code", "energy_above_hull_meV_per_atom": 16, "magnetic_order": "none"}, "notes_on_the_results": {"notes": ["Charges from +2 to −1 were calculated, in a supercell of 84 atoms whose images lie 11.0 Å apart. There, at one mean-value k-point, away from Γ, VASP relaxed 14 defect structures with PBEsol, and then, with r²SCAN, the best at each charge that the defect held. A relaxation stops, often at its first step in the second functional, once it is predicted to gain under 4 meV more in the first or 8 meV in the second, and that gain is counted. One that runs out of steps may have up to 50 meV left. The size correction (after Kumagai and Oba) uses a static permittivity of 15.7 to 15.9 by axis. Of two sites it is on the one that is lowest at a charge of +1, by 1.71 eV in PBEsol. Its other charges were started only there, and on another site its levels may differ.", "VASP then ran HSE06 on three of the defect's structures and on the perfect cell, with the atoms held. Those are the states that were stable in r²SCAN or might become so, with any other spin that lay lowest in PBEsol but that neither of the two could hold, and the hybrid hasn't tested any other charge. The valence-band top is the perfect cell's highest level, moved by r²SCAN's step from its k-point to the true top, and the gap of 3.8 eV is HSE06's by our DFT code.", "As the Fermi level rises through the gap, the defect's charge seems to go from +1 to −1. (+1/−1) isn't settled: at a charge of 0, the search for a trapped electron found only one that has at most a quarter of its orbital on any one atom, and whose depth this method can't give. Whatever that state's energy, the charges +1 and −1 cross 3.27 eV above the valence-band top and 0.49 eV below the conduction-band bottom, so the donor level is at least that deep. The charge of −1 may not be stable at all, since the state at a charge of 0 may lie lower.", "Counting from the valence-band top, the study from r²SCAN's energies, in the same gap, has (+1/−1) unsettled at 3.20 eV.", "At a charge of +1, it has 4 O at 2.08 Å and 3 Se at 3.22 Å, where La had 4 O at 2.37 to 2.48 Å and 3 Se at 3.15 Å, and lies 0.3 Å off the site. At a charge of −1, it has 3 O at 2.03 to 2.12 Å and 1 Se at 2.89 Å, where La had 4 O at 2.37 to 2.48 Å and 3 Se at 3.15 Å (of which 1 O is now 3.49 Å away and 2 Se are now 3.47 Å away), and lies 0.6 Å off the site.", "HSE06 often makes so wide a gap too narrow, by a few tenths of an eV or, in the widest, by over 2 eV, so levels may lie further from one edge or both than is given, and one just inside the true gap may be missed.", "The remaining notes are on the crystal's structure and ground state.", "The crystal lies 16 meV per atom above another structure of this formula, one from OQMD in space group P6_3/m."]}, "run_times": {"this_property": ["Our DFT code, r²SCAN single point (12 atoms, 49 k-points): 5 s on 4 vCPUs (AMD EPYC).", "Our DFT code, HSE06 single point with band energies (12 atoms, 25 k-points, bands at 3 k-points): 45 s on 16 vCPUs (AMD EPYC).", "Our DFT code, r²SCAN single point with band energies (12 atoms, 100 k-points, bands at 4 k-points): 11 s on 4 vCPUs (AMD EPYC).", "Our DFT code, r²SCAN DFPT Γ-point phonons, permittivity and Born charges with their ground state (12 atoms, 49 k-points, further k-points of its own for the field's response): 29 s on 16 vCPUs (AMD EPYC).", "pydefect, finite-size charge corrections, 25 runs: 2 to 8 s each on 4 vCPUs, summing to 70 s.", "Its runs, timed or not, include those on the perfect crystal, and the semilocal search for the defect's structures."]}}